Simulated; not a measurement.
{"formula": "Na4BiInO6", "space_group": "C2", "property": "electric field gradients and quadrupole couplings", "method": {"name": "r²SCAN", "program": "dft", "known_error": "In our tests on 74 crystals, 83 quadrupole couplings of various elements lay typically 10% from the measured ones, and within 25% four times in five, though small ones can be far off."}, "notes": ["The gradients are for atoms at rest. Vzz is the tensor's principal value of largest size. A coupling is the size of eQVzz/h, for the isotope's tabulated quadrupole moment Q (Stone, IAEA, INDC(NDS)-0833, 2021, and for Bi arXiv:2503.19488). A site's number counts its element's sites in the structure's order. The gradients are calculated with harder PAW data than usual, which can change the gradients at elements other than Bi by about a tenth.", "Spin–orbit coupling is left out, which can move the gradients at and beside Bi and In. In our tests it moved some heavy elements' by next to nothing, and Bi's in Bi₂Se₃ by over half.", "The remaining notes are on the crystal's structure and ground state.", "The gap of an oxide of Zn, Cd, In or tetravalent Sn in r²SCAN is often half the real one."], "caution": "Some of these results are doubtful; see the notes after them.", "values": {"sites": {"Na1": {"Vzz_1e21_V_per_m2": 1.27, "asymmetry": 0.84, "isotope": "23Na", "quadrupole_coupling_size_MHz": 3.19, "highest_NQR_line_MHz": 1.77}, "Na2": {"Vzz_1e21_V_per_m2": -0.61, "asymmetry": 0.69, "isotope": "23Na", "quadrupole_coupling_size_MHz": 1.54, "highest_NQR_line_MHz": 0.826}, "Na3": {"Vzz_1e21_V_per_m2": -1.61, "asymmetry": 0.16, "isotope": "23Na", "quadrupole_coupling_size_MHz": 4.04, "highest_NQR_line_MHz": 2.03}, "Na4": {"Vzz_1e21_V_per_m2": 0.66, "asymmetry": 0.05, "isotope": "23Na", "quadrupole_coupling_size_MHz": 1.66, "highest_NQR_line_MHz": 0.831}, "Bi": {"Vzz_1e21_V_per_m2": 5.12, "asymmetry": 0.85, "Vzz_axis": "at 66° to its shortest bond (to O)", "isotope": "209Bi", "quadrupole_coupling_size_MHz": 52.2, "highest_NQR_line_MHz": 8.17}, "In": {"Vzz_1e21_V_per_m2": 4.09, "asymmetry": 0.01, "isotope": "115In", "quadrupole_coupling_size_MHz": 76.3, "highest_NQR_line_MHz": 12.7}, "O1": {"Vzz_1e21_V_per_m2": 8.32, "asymmetry": 0.77, "isotope": "17O", "quadrupole_coupling_size_MHz": 5.15, "highest_NQR_line_MHz": 1.42}, "O2": {"Vzz_1e21_V_per_m2": 8.9, "asymmetry": 0.71, "isotope": "17O", "quadrupole_coupling_size_MHz": 5.51, "highest_NQR_line_MHz": 1.53}, "O3": {"Vzz_1e21_V_per_m2": 8.53, "asymmetry": 0.74, "isotope": "17O", "quadrupole_coupling_size_MHz": 5.28, "highest_NQR_line_MHz": 1.46}}}, "structure": {"cell": {"a": 5.667, "b": 9.795, "c": 5.787, "beta": 109.36}, "sites": [["Na", "2a", 0, 0, 0], ["Na", "2a", 0, 0.3178, 0], ["Na", "2a", 0, 0.6609, 0], ["Na", "2b", 0, 0.1593, 0.5], ["Bi", "2b", 0, 0.492, 0.5], ["In", "2b", 0, 0.8265, 0.5], ["O", "4c", 0.2113, 0.6548, 0.7197], ["O", "4c", 0.2369, 0.4804, 0.2826], ["O", "4c", 0.2486, 0.3431, 0.7199]], "relaxed_in": "r²SCAN", "starting_structure": "a guess, made by putting other elements into another crystal's structure, and relaxing or resizing it with learned potentials"}, "ground_state": {"method": "r²SCAN", "program": "dft", "energy_above_hull_meV_per_atom": 0, "magnetic_order": "none"}, "notes_on_the_results": {"notes": ["By Löwdin's projections, Bi's p orbital along the axis of Vzz holds 0.60 electrons, and the two across it 0.59 each on average. These counts move charge from anions to cations, so they compare only between sites with like neighbours, and to about 0.03 electron. In our tests an imbalance of under 0.2 electron followed the gradient poorly.", "Where the asymmetry is near 1, Vzz's sign and axis say little."]}, "run_times": {"this_property": ["r²SCAN single point with electric field gradients (12 atoms, 256 k-points, 800 eV cutoff): 56 s on 4 vCPUs (AMD EPYC).", "r²SCAN single point (12 atoms, 256 k-points): 33 s on 4 vCPUs (AMD EPYC).", "Together these used 5.9 vCPU-minutes."]}}